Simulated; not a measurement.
{"material": "amorphous Al₀.₆Si₀.₄O₁.₇ on InAs", "family": "amorphous insulators on silicon, germanium and other cubic channels", "design": {"channel": "InAs", "host": "Al", "guest": "Si", "share": 0.4, "nitrogen": 0}, "what": "one periodic stack of amorphous Al₀.₆Si₀.₄O₁.₇ and InAs(001), with two interfaces", "formula": "Al40In48As40O126Si27", "method": "A stack is periodic, with two abrupt interfaces on InAs(001), and has no native oxide, interlayer, hydrogen or fixed charge. Both of the channel's faces end in In. The insulator has just enough extra anions to take the electrons of the faces' cut bonds. The insulator was melted and quenched between the faces by the learned potential PET-MAD, with every mass set to 25 u, under restraints that keep the channel whole, its back bonds free of anions, the anions apart and the film unpolarised. Then r²SCAN relaxed it for up to about eight steps at one k-point, with the channel's inner planes held, and lined up the two sides by the potentials at their atoms. The insulator's edges are medians over 6 cells of the glass alone, which PET-MAD quenched and r²SCAN relaxed. They are from PBE0 with 1/ε∞ of exact exchange, in one snapshot of PET-MAD's zero-point and 300 K vibrations. The channel's edges are HSE06's at r²SCAN's lattice, with the valence edge raised as spin–orbit coupling raises r²SCAN's. The code is our DFT code, but for the channel's lattice and spin–orbit shift and the glass's ε∞, which are VASP's.", "check_against_measurements": {"summary": "This method failed its check, against internal photoemission from one group on 12 channels and photoemission from seven groups on silicon. Between channels, a change in the insulator's conduction edge over the channel's valence edge was 0.68 eV off (root mean square), where 0.5 was allowed and predicting no change gives 0.70. A change of insulator was 0.69 eV off for electrons, against 0.64, and 0.87 for holes, against 0.92. Without silica, both were about twice as far off as predicting no change. Against internal photoemission, the conduction edges of insulators other than silica lay 0.5 eV too low on silicon, on average, and 0.5 eV too high on germanium. Barriers for holes were 0.7 eV too high on average, and Al₂O₃'s and HfO₂'s on silicon 0.9 to 2.3 eV too high. Nine of the alloy channels weren't compared, SiGe among them. The channel's gap, which the barrier for electrons subtracts, is unchecked, as are the density, the permittivity and the bonds.", "properties": {}}, "caveats": ["The potential feels no long-range field, and it sets where the ions near the interface end up, and so the interface's dipole. Melting eight pairs again in r²SCAN moved their mean barriers by up to 0.7 eV, and the standard errors leave that out.", "A stack has a gap if r²SCAN gives it over 0.3 eV at its one k-point. The others are averaged in, and the mean is unsound if they are the majority.", "By our own rule, a cell is partly crystallised if its cations' strongest Bragg peak is over half a perfect crystal's. Glassy ones have 0.15 to 0.4 of it, and some lie between.", "The hybrid's gaps of these glasses can miss those of real films by about 2 eV either way. Silica's is 9.9 eV against a measured 8.9 (Afanas'ev and Stesmans, 2000)."], "against_photoemission": "This very pair wasn't compared. In the check's Al₂O₃ on InAs, the insulator's conduction edge over the channel's valence edge is 0.26 eV above one group's measured value, and the barrier for holes is 0.80 eV above what follows from that group's gap of the insulator. This design may miss by another amount.", "this_stack": {"electron_barrier_ev": 4.658, "hole_barrier_ev": 3.246, "r2scan_gap_at_one_k_point_ev": 1.06}, "mean_of_all_stacks": {"electron_barrier_ev": 4.294, "hole_barrier_ev": 3.61, "percent_with_a_gap": 100.0}, "partly_crystallised": false, "strongest_bragg_peak_of_the_cations": 0.161, "mean_atom_of_the_channel_faces": {"bonds_to_insulator_anions": 2.438, "bonds_to_insulator_cations": 0.312, "bonds_along_the_face": 0.0, "share_with_under_four_bonds": 0.0}, "largest_force_left_ev_angstrom": 0.052, "quench_ps": 13.8, "structure_from_learned_potential": {"lattice_angstrom": [[12.219, 0.0, 0.0], [0.0, 12.219, 0.0], [0.0, 0.0, 35.076]], "sites_fractional": [["In", 0.9905, 0.0148, 0.4285], ["In", 0.2449, 0.2514, 0.4286], ["In", 0.0101, 0.5329, 0.4199], ["In", 0.2803, 0.7694, 0.4444], ["In", 0.5526, 0.0664, 0.45], ["In", 0.7894, 0.3108, 0.4454], ["In", 0.4766, 0.4733, 0.4368], ["In", 0.7374, 0.7499, 0.4178], ["As", 0.1342, 0.3873, 0.3862], ["As", 0.3913, 0.1232, 0.397], ["As", 0.1363, 0.8787, 0.3981], ["As", 0.3743, 0.6274, 0.396], ["As", 0.6293, 0.3742, 0.3958], ["As", 0.8623, 0.1446, 0.3906], ["As", 0.6098, 0.9004, 0.3925], ["As", 0.8747, 0.6355, 0.3784], ["In", 0.0018, 0.2517, 0.3481], ["In", 0.2578, 0.0017, 0.3505], ["In", 0.015, 0.7653, 0.3465], ["In", 0.26, 0.511, 0.3462], ["In", 0.5048, 0.2506, 0.3496], ["In", 0.7507, 0.0035, 0.3486], ["In", 0.5011, 0.7562, 0.3501], ["In", 0.7433, 0.493, 0.3467], ["As", 0.125, 0.125, 0.3048], ["As", 0.375, 0.375, 0.3048], ["As", 0.125, 0.625, 0.3048], ["As", 0.375, 0.875, 0.3048], ["As", 0.625, 0.125, 0.3048], ["As", 0.875, 0.375, 0.3048], ["As", 0.625, 0.625, 0.3048], ["As", 0.875, 0.875, 0.3048], ["In", 0.0, 0.0, 0.2613], ["In", 0.25, 0.25, 0.2613], ["In", 0.0, 0.5, 0.2613], ["In", 0.25, 0.75, 0.2613], ["In", 0.5, 0.0, 0.2613], ["In", 0.75, 0.25, 0.2613], ["In", 0.5, 0.5, 0.2613], ["In", 0.75, 0.75, 0.2613], ["As", 0.125, 0.375, 0.2177], ["As", 0.375, 0.125, 0.2177], ["As", 0.125, 0.875, 0.2177], ["As", 0.375, 0.625, 0.2177], ["As", 0.625, 0.375, 0.2177], ["As", 0.875, 0.125, 0.2177], ["As", 0.625, 0.875, 0.2177], ["As", 0.875, 0.625, 0.2177], ["In", 0.0, 0.25, 0.1742], ["In", 0.25, 0.0, 0.1742], ["In", 0.0, 0.75, 0.1742], ["In", 0.25, 0.5, 0.1742], ["In", 0.5, 0.25, 0.1742], ["In", 0.75, 0.0, 0.1742], ["In", 0.5, 0.75, 0.1742], ["In", 0.75, 0.5, 0.1742], ["As", 0.125, 0.125, 0.1306], ["As", 0.375, 0.375, 0.1306], ["As", 0.125, 0.625, 0.1306], ["As", 0.375, 0.875, 0.1306], ["As", 0.625, 0.125, 0.1306], ["As", 0.875, 0.375, 0.1306], ["As", 0.625, 0.625, 0.1306], ["As", 0.875, 0.875, 0.1306], ["In", 0.9929, 0.0018, 0.0869], ["In", 0.2386, 0.2636, 0.0891], ["In", 0.0017, 0.4992, 0.0862], ["In", 0.2476, 0.752, 0.0878], ["In", 0.4936, 0.0065, 0.0913], ["In", 0.7489, 0.2553, 0.0863], ["In", 0.4979, 0.5008, 0.0872], ["In", 0.7471, 0.7536, 0.089], ["As", 0.1425, 0.3977, 0.0416], ["As", 0.3625, 0.1264, 0.0516], ["As", 0.1167, 0.8705, 0.0443], ["As", 0.3696, 0.6274, 0.0423], ["As", 0.6311, 0.3946, 0.0414], ["As", 0.8645, 0.1229, 0.0419], ["As", 0.6161, 0.8822, 0.0503], ["As", 0.8702, 0.6328, 0.0451], ["In", 0.0261, 0.2426, 0.0127], ["In", 0.2441, 0.0029, 0.0073], ["In", 0.9854, 0.7563, 0.9987], ["In", 0.2242, 0.5887, 0.9883], ["In", 0.4951, 0.2482, 0.0148], ["In", 0.717, 0.9996, 0.0002], ["In", 0.4951, 0.764, 0.0058], ["In", 0.7298, 0.5567, 0.9953], ["Si", 0.4178, 0.1166, 0.8294], ["Si", 0.8927, 0.8535, 0.4861], ["Al", 0.7625, 0.1656, 0.8753], ["Al", 0.1442, 0.3848, 0.6281], ["O", 0.9404, 0.6351, 0.6861], ["Al", 0.4728, 0.096, 0.6167], ["O", 0.0822, 0.3383, 0.4943], ["Si", 0.9494, 0.9868, 0.9398], ["O", 0.6822, 0.9098, 0.9512], ["Si", 0.3457, 0.8118, 0.9433], ["O", 0.5333, 0.1102, 0.6633], ["O", 0.5965, 0.4199, 0.8934], ["Si", 0.6301, 0.4352, 0.6625], ["O", 0.4801, 0.7794, 0.9432], ["Al", 0.0921, 0.6948, 0.5057], ["O", 0.4506, 0.5849, 0.8737], ["Al", 0.7306, 0.3777, 0.8766], ["O", 0.7338, 0.2006, 0.6102], ["O", 0.6699, 0.6264, 0.4503], ["Si", 0.271, 0.7421, 0.693], ["Al", 0.5558, 0.7157, 0.8025], ["O", 0.4162, 0.0315, 0.8639], ["Si", 0.6535, 0.6779, 0.7297], ["O", 0.3857, 0.0553, 0.7903], ["Si", 0.042, 0.2177, 0.4834], ["O", 0.9917, 0.9442, 0.8133], ["O", 0.8172, 0.9719, 0.7704], ["O", 0.6413, 0.8166, 0.5783], ["O", 0.152, 0.3316, 0.8506], ["Al", 0.0063, 0.1364, 0.74], ["O", 0.5904, 0.8943, 0.6413], ["Si", 0.4542, 0.5839, 0.6943], ["Al", 0.6152, 0.9889, 0.6805], ["O", 0.1943, 0.8705, 0.7908], ["O", 0.5778, 0.3603, 0.7822], ["Al", 0.5431, 0.4876, 0.7646], ["O", 0.3023, 0.8801, 0.9082], ["O", 0.5058, 0.9543, 0.7212], ["O", 0.9078, 0.0701, 0.7102], ["O", 0.6355, 0.2994, 0.9577], ["O", 0.9087, 0.2084, 0.4827], ["Si", 0.1359, 0.3445, 0.8963], ["O", 0.4074, 0.3059, 0.9673], ["Si", 0.5987, 0.1781, 0.9434], ["O", 0.9978, 0.8662, 0.5808], ["O", 0.3327, 0.4272, 0.8247], ["Al", 0.9955, 0.454, 0.4935], ["Al", 0.48, 0.8193, 0.7395], ["O", 0.9205, 0.8977, 0.9727], ["O", 0.0643, 0.4459, 0.9121], ["O", 0.598, 0.2687, 0.5582], ["O", 0.7023, 0.1521, 0.4659], ["Al", 0.1349, 0.1198, 0.9352], ["O", 0.8253, 0.8588, 0.8321], ["O", 0.5115, 0.2106, 0.4905], ["O", 0.8895, 0.1396, 0.8451], ["Al", 0.7739, 0.459, 0.5328], ["O", 0.532, 0.6985, 0.707], ["O", 0.9153, 0.4246, 0.4513], ["O", 0.9602, 0.9779, 0.6443], ["O", 0.2373, 0.265, 0.7831], ["Si", 0.9419, 0.9749, 0.5985], ["O", 0.8058, 0.8119, 0.5172], ["O", 0.0758, 0.9926, 0.9275], ["O", 0.3026, 0.1197, 0.7265], ["O", 0.5828, 0.7487, 0.506], ["Al", 0.8738, 0.9947, 0.8504], ["O", 0.5061, 0.5407, 0.4894], ["O", 0.8724, 0.9613, 0.9017], ["O", 0.1063, 0.4973, 0.6516], ["O", 0.0866, 0.2597, 0.6278], ["O", 0.8471, 0.5467, 0.9474], ["O", 0.2542, 0.3329, 0.9161], ["O", 0.6023, 0.3648, 0.6251], ["Al", 0.5251, 0.9027, 0.5916], ["Al", 0.8085, 0.6302, 0.6621], ["O", 0.2746, 0.7023, 0.9503], ["Al", 0.3792, 0.5619, 0.8294], ["Si", 0.5823, 0.2313, 0.7817], ["O", 0.6492, 0.7009, 0.9814], ["O", 0.9081, 0.7602, 0.7702], ["O", 0.6463, 0.6294, 0.9108], ["O", 0.7176, 0.3578, 0.4989], ["Si", 0.3196, 0.2785, 0.5793], ["O", 0.494, 0.5076, 0.9445], ["Si", 0.8926, 0.9593, 0.6824], ["O", 0.1847, 0.0353, 0.625], ["Al", 0.9831, 0.4859, 0.9513], ["O", 0.0907, 0.1723, 0.4424], ["O", 0.0906, 0.1261, 0.5124], ["O", 0.6224, 0.774, 0.7604], ["O", 0.6678, 0.8371, 0.8886], ["O", 0.7298, 0.0305, 0.8591], ["O", 0.2221, 0.1835, 0.5652], ["O", 0.2719, 0.1089, 0.9193], ["O", 0.5008, 0.5819, 0.8007], ["Si", 0.7488, 0.772, 0.8579], ["O", 0.7905, 0.7307, 0.6287], ["O", 0.8044, 0.4905, 0.8698], ["Si", 0.0901, 0.77, 0.5875], ["O", 0.7311, 0.275, 0.8414], ["Al", 0.0766, 0.6276, 0.6657], ["Si", 0.2657, 0.3158, 0.8251], ["O", 0.4392, 0.5092, 0.7312], ["O", 0.7403, 0.5074, 0.6629], ["Al", 0.9066, 0.7365, 0.7204], ["Al", 0.7169, 0.0866, 0.5816], ["O", 0.0111, 0.8011, 0.4901], ["O", 0.2946, 0.1768, 0.4928], ["O", 0.4015, 0.9655, 0.6108], ["Al", 0.2884, 0.999, 0.8823], ["O", 0.1198, 0.075, 0.7738], ["Al", 0.9254, 0.249, 0.9331], ["O", 0.529, 0.5228, 0.6639], ["O", 0.2174, 0.8324, 0.5832], ["Al", 0.6458, 0.2328, 0.5134], ["Al", 0.8177, 0.1008, 0.4936], ["O", 0.2283, 0.7576, 0.5019], ["Al", 0.3503, 0.2314, 0.9259], ["O", 0.0843, 0.6811, 0.5543], ["Si", 0.5406, 0.5457, 0.9028], ["O", 0.9921, 0.0853, 0.5822], ["Al", 0.8217, 0.2128, 0.8075], ["O", 0.3492, 0.8848, 0.9837], ["Al", 0.7249, 0.8541, 0.6236], ["O", 0.1802, 0.0116, 0.848], ["Si", 0.1316, 0.9729, 0.8075], ["Si", 0.8871, 0.8753, 0.7892], ["O", 0.5791, 0.0401, 0.5862], ["Al", 0.5198, 0.3677, 0.9388], ["O", 0.9459, 0.8644, 0.7068], ["O", 0.5693, 0.965, 0.4968], ["O", 0.8033, 0.9678, 0.595], ["Al", 0.1098, 0.1386, 0.6053], ["Si", 0.4969, 0.8572, 0.5019], ["O", 0.4464, 0.8075, 0.7908], ["O", 0.7565, 0.4053, 0.5772], ["Al", 0.3003, 0.774, 0.7866], ["Al", 0.2809, 0.8537, 0.5373], ["Al", 0.7922, 0.5904, 0.9026], ["O", 0.432, 0.8534, 0.544], ["O", 0.9058, 0.9903, 0.4868], ["O", 0.8126, 0.2784, 0.9049], ["Si", 0.2164, 0.1124, 0.5245], ["Si", 0.208, 0.1745, 0.751], ["O", 0.7633, 0.9357, 0.6718], ["O", 0.0559, 0.5937, 0.9768], ["O", 0.2894, 0.6614, 0.8149], ["O", 0.3475, 0.6405, 0.6772], ["Al", 0.593, 0.2052, 0.6963], ["O", 0.1455, 0.1375, 0.985], ["O", 0.519, 0.1845, 0.7424], ["O", 0.5333, 0.1774, 0.8201], ["O", 0.6873, 0.1117, 0.9184], ["O", 0.9149, 0.114, 0.9517], ["O", 0.3671, 0.3511, 0.4616], ["O", 0.7424, 0.1237, 0.5342], ["O", 0.6679, 0.7066, 0.8317], ["O", 0.4145, 0.8444, 0.4671], ["O", 0.3364, 0.2165, 0.845], ["Si", 0.3937, 0.2697, 0.4976], ["O", 0.9081, 0.4921, 0.5279], ["Al", 0.6262, 0.7708, 0.9355], ["O", 0.7065, 0.1769, 0.7779], ["O", 0.1532, 0.6921, 0.7022], ["O", 0.4002, 0.2095, 0.6053], ["Al", 0.7139, 0.9674, 0.9054], ["O", 0.2799, 0.8428, 0.6645], ["O", 0.3336, 0.7802, 0.7341], ["O", 0.4955, 0.2143, 0.9148], ["Al", 0.4261, 0.0675, 0.7428], ["O", 0.0635, 0.2331, 0.9128], ["O", 0.0713, 0.5743, 0.4768], ["O", 0.2533, 0.9893, 0.5272], ["O", 0.8994, 0.1892, 0.7669], ["O", 0.8373, 0.7128, 0.8845], ["Al", 0.7013, 0.7473, 0.5402], ["Si", 0.6097, 0.6186, 0.4903], ["O", 0.3746, 0.3195, 0.5393], ["O", 0.5781, 0.1106, 0.9829], ["O", 0.856, 0.845, 0.4419], ["Si", 0.6768, 0.3106, 0.5921], ["Al", 0.2658, 0.9232, 0.6243], ["O", 0.9515, 0.3479, 0.969], ["O", 0.6249, 0.342, 0.6962], ["O", 0.2614, 0.3774, 0.6003], ["O", 0.0815, 0.7221, 0.6289], ["O", 0.6955, 0.5979, 0.5271], ["O", 0.6876, 0.0983, 0.7083], ["O", 0.6582, 0.559, 0.7472], ["Al", 0.789, 0.0935, 0.7439], ["O", 0.763, 0.7078, 0.7066], ["O", 0.1098, 0.2174, 0.7245]]}, "structure_after_r2scan": {"lattice_angstrom": [[12.219, 0.0, 0.0], [0.0, 12.219, 0.0], [0.0, 0.0, 35.076]], "sites_fractional": [["In", 0.9874, 0.0036, 0.4285], ["In", 0.2407, 0.2437, 0.4293], ["In", 0.0056, 0.5253, 0.4197], ["In", 0.2781, 0.7606, 0.4444], ["In", 0.5514, 0.0542, 0.4502], ["In", 0.7884, 0.2981, 0.4453], ["In", 0.4724, 0.4624, 0.4365], ["In", 0.7359, 0.7435, 0.4189], ["As", 0.1325, 0.3819, 0.3865], ["As", 0.389, 0.1179, 0.397], ["As", 0.1371, 0.8745, 0.3979], ["As", 0.3728, 0.6202, 0.3961], ["As", 0.6275, 0.367, 0.396], ["As", 0.8618, 0.1376, 0.3907], ["As", 0.6082, 0.8945, 0.3933], ["As", 0.8723, 0.6315, 0.3783], ["In", 0.9991, 0.2482, 0.3486], ["In", 0.2562, 0.001, 0.3507], ["In", 0.0131, 0.7631, 0.3474], ["In", 0.2569, 0.5073, 0.3465], ["In", 0.5013, 0.2471, 0.35], ["In", 0.7473, 0.9994, 0.3489], ["In", 0.4977, 0.7516, 0.3507], ["In", 0.7395, 0.4892, 0.3474], ["As", 0.125, 0.125, 0.3048], ["As", 0.375, 0.375, 0.3048], ["As", 0.125, 0.625, 0.3048], ["As", 0.375, 0.875, 0.3048], ["As", 0.625, 0.125, 0.3048], ["As", 0.875, 0.375, 0.3048], ["As", 0.625, 0.625, 0.3048], ["As", 0.875, 0.875, 0.3048], ["In", 0.0, 0.0, 0.2613], ["In", 0.25, 0.25, 0.2613], ["In", 0.0, 0.5, 0.2613], ["In", 0.25, 0.75, 0.2613], ["In", 0.5, 0.0, 0.2613], ["In", 0.75, 0.25, 0.2613], ["In", 0.5, 0.5, 0.2613], ["In", 0.75, 0.75, 0.2613], ["As", 0.125, 0.375, 0.2177], ["As", 0.375, 0.125, 0.2177], ["As", 0.125, 0.875, 0.2177], ["As", 0.375, 0.625, 0.2177], ["As", 0.625, 0.375, 0.2177], ["As", 0.875, 0.125, 0.2177], ["As", 0.625, 0.875, 0.2177], ["As", 0.875, 0.625, 0.2177], ["In", 0.0, 0.25, 0.1742], ["In", 0.25, 0.0, 0.1742], ["In", 0.0, 0.75, 0.1742], ["In", 0.25, 0.5, 0.1742], ["In", 0.5, 0.25, 0.1742], ["In", 0.75, 0.0, 0.1742], ["In", 0.5, 0.75, 0.1742], ["In", 0.75, 0.5, 0.1742], ["As", 0.125, 0.125, 0.1306], ["As", 0.375, 0.375, 0.1306], ["As", 0.125, 0.625, 0.1306], ["As", 0.375, 0.875, 0.1306], ["As", 0.625, 0.125, 0.1306], ["As", 0.875, 0.375, 0.1306], ["As", 0.625, 0.625, 0.1306], ["As", 0.875, 0.875, 0.1306], ["In", 0.9941, 0.9991, 0.0858], ["In", 0.2445, 0.2581, 0.0879], ["In", 0.0054, 0.4946, 0.0857], ["In", 0.2511, 0.7476, 0.0866], ["In", 0.4979, 0.0017, 0.09], ["In", 0.7523, 0.2508, 0.0854], ["In", 0.5013, 0.4969, 0.0865], ["In", 0.7509, 0.7493, 0.0882], ["As", 0.1438, 0.3906, 0.0394], ["As", 0.3633, 0.1171, 0.0492], ["As", 0.1151, 0.8621, 0.0428], ["As", 0.3689, 0.6172, 0.0415], ["As", 0.6318, 0.3861, 0.04], ["As", 0.8633, 0.1148, 0.0397], ["As", 0.6175, 0.8734, 0.0484], ["As", 0.8713, 0.6238, 0.044], ["In", 0.0267, 0.2325, 0.0109], ["In", 0.2445, 0.9919, 0.005], ["In", 0.988, 0.7418, 0.9965], ["In", 0.2242, 0.5664, 0.987], ["In", 0.4999, 0.2356, 0.0122], ["In", 0.7207, 0.9835, 0.9967], ["In", 0.4955, 0.7526, 0.0044], ["In", 0.7313, 0.5444, 0.9941], ["Si", 0.4165, 0.092, 0.828], ["Si", 0.894, 0.8413, 0.4855], ["Al", 0.7602, 0.1469, 0.873], ["Al", 0.1433, 0.3627, 0.6288], ["O", 0.9377, 0.6117, 0.6848], ["Al", 0.4702, 0.0741, 0.6166], ["O", 0.0825, 0.3256, 0.4934], ["Si", 0.945, 0.9707, 0.9378], ["O", 0.6799, 0.8927, 0.9484], ["Si", 0.3435, 0.7944, 0.9422], ["O", 0.5305, 0.0859, 0.663], ["O", 0.5954, 0.4011, 0.8914], ["Si", 0.6258, 0.4138, 0.6615], ["O", 0.478, 0.7636, 0.9412], ["Al", 0.0919, 0.681, 0.5053], ["O", 0.4495, 0.5653, 0.8716], ["Al", 0.73, 0.3595, 0.8741], ["O", 0.7284, 0.1822, 0.6098], ["O", 0.6689, 0.6151, 0.4493], ["Si", 0.2684, 0.7218, 0.6929], ["Al", 0.5548, 0.6913, 0.8025], ["O", 0.4141, 0.0076, 0.8627], ["Si", 0.6511, 0.6529, 0.7289], ["O", 0.385, 0.0298, 0.7891], ["Si", 0.0411, 0.2048, 0.4831], ["O", 0.9901, 0.9221, 0.8116], ["O", 0.8154, 0.9482, 0.7688], ["O", 0.6409, 0.7985, 0.5775], ["O", 0.1516, 0.3109, 0.848], ["Al", 0.0057, 0.113, 0.7385], ["O", 0.5891, 0.8715, 0.6408], ["Si", 0.4506, 0.5633, 0.6936], ["Al", 0.6135, 0.9648, 0.6802], ["O", 0.193, 0.8475, 0.79], ["O", 0.5729, 0.3358, 0.7802], ["Al", 0.5386, 0.4635, 0.7632], ["O", 0.2972, 0.8582, 0.9063], ["O", 0.5056, 0.9293, 0.7207], ["O", 0.9077, 0.0448, 0.7092], ["O", 0.6306, 0.2797, 0.9558], ["O", 0.908, 0.1959, 0.4829], ["Si", 0.1335, 0.3251, 0.8937], ["O", 0.4051, 0.2879, 0.9652], ["Si", 0.5947, 0.1582, 0.9411], ["O", 0.9945, 0.8457, 0.5799], ["O", 0.3341, 0.4026, 0.8225], ["Al", 0.9944, 0.4406, 0.4929], ["Al", 0.4795, 0.7949, 0.7396], ["O", 0.9154, 0.8839, 0.9714], ["O", 0.0622, 0.4273, 0.909], ["O", 0.5938, 0.2523, 0.5573], ["O", 0.7025, 0.139, 0.4657], ["Al", 0.1318, 0.1029, 0.933], ["O", 0.8231, 0.8383, 0.8306], ["O", 0.5098, 0.1977, 0.4895], ["O", 0.8875, 0.1199, 0.843], ["Al", 0.7708, 0.4434, 0.5324], ["O", 0.53, 0.6759, 0.7063], ["O", 0.9155, 0.4115, 0.4499], ["O", 0.9591, 0.957, 0.6433], ["O", 0.2372, 0.242, 0.7806], ["Si", 0.9396, 0.955, 0.5977], ["O", 0.8042, 0.7952, 0.5147], ["O", 0.0718, 0.9757, 0.9261], ["O", 0.3022, 0.0938, 0.7248], ["O", 0.5836, 0.7358, 0.505], ["Al", 0.8709, 0.9754, 0.8484], ["O", 0.5044, 0.5296, 0.4885], ["O", 0.8695, 0.9431, 0.8996], ["O", 0.1061, 0.4761, 0.6515], ["O", 0.0831, 0.2395, 0.6268], ["O", 0.8463, 0.5293, 0.9458], ["O", 0.2514, 0.3114, 0.9137], ["O", 0.597, 0.3491, 0.6231], ["Al", 0.5242, 0.8817, 0.5919], ["Al", 0.8057, 0.6075, 0.661], ["O", 0.2738, 0.6849, 0.9509], ["Al", 0.3776, 0.5379, 0.8278], ["Si", 0.5803, 0.207, 0.7806], ["O", 0.648, 0.6862, 0.9794], ["O", 0.9055, 0.7371, 0.7689], ["O", 0.6445, 0.6107, 0.9093], ["O", 0.7142, 0.344, 0.4981], ["Si", 0.3184, 0.2592, 0.5794], ["O", 0.491, 0.4885, 0.9422], ["Si", 0.8922, 0.935, 0.6814], ["O", 0.1835, 0.0158, 0.6239], ["Al", 0.9831, 0.4698, 0.9487], ["O", 0.0875, 0.162, 0.4414], ["O", 0.0903, 0.1113, 0.511], ["O", 0.6212, 0.7479, 0.76], ["O", 0.6643, 0.8181, 0.8859], ["O", 0.7272, 0.0115, 0.8563], ["O", 0.2207, 0.1659, 0.5645], ["O", 0.2694, 0.0884, 0.918], ["O", 0.5005, 0.5578, 0.7995], ["Si", 0.7472, 0.7516, 0.8566], ["O", 0.7883, 0.7077, 0.6273], ["O", 0.8041, 0.4724, 0.8682], ["Si", 0.0882, 0.7511, 0.5873], ["O", 0.7298, 0.2567, 0.8388], ["Al", 0.0747, 0.6063, 0.6652], ["Si", 0.2653, 0.2922, 0.8228], ["O", 0.4341, 0.488, 0.7302], ["O", 0.7365, 0.4852, 0.6619], ["Al", 0.904, 0.7123, 0.7193], ["Al", 0.7138, 0.0673, 0.5815], ["O", 0.012, 0.788, 0.4891], ["O", 0.2935, 0.162, 0.4919], ["O", 0.3997, 0.9436, 0.6105], ["Al", 0.2854, 0.9781, 0.881], ["O", 0.1191, 0.051, 0.7721], ["Al", 0.9226, 0.2322, 0.931], ["O", 0.5248, 0.5016, 0.6632], ["O", 0.2145, 0.8149, 0.5831], ["Al", 0.6439, 0.2184, 0.513], ["Al", 0.817, 0.0885, 0.4942], ["O", 0.2273, 0.7449, 0.5015], ["Al", 0.3476, 0.2114, 0.9248], ["O", 0.0831, 0.6637, 0.5535], ["Si", 0.5393, 0.5271, 0.901], ["O", 0.991, 0.0646, 0.581], ["Al", 0.8203, 0.1932, 0.8053], ["O", 0.348, 0.872, 0.9815], ["Al", 0.724, 0.8324, 0.6234], ["O", 0.1777, 0.9914, 0.8465], ["Si", 0.1299, 0.9504, 0.8063], ["Si", 0.8855, 0.8524, 0.7879], ["O", 0.5766, 0.0197, 0.5859], ["Al", 0.5168, 0.349, 0.9362], ["O", 0.9458, 0.8383, 0.7047], ["O", 0.5677, 0.9514, 0.4963], ["O", 0.8012, 0.9487, 0.5941], ["Al", 0.1073, 0.1183, 0.6049], ["Si", 0.496, 0.8429, 0.5013], ["O", 0.4456, 0.7829, 0.7906], ["O", 0.7554, 0.3848, 0.5761], ["Al", 0.2991, 0.751, 0.7861], ["Al", 0.2794, 0.8385, 0.5377], ["Al", 0.7909, 0.5714, 0.9011], ["O", 0.4301, 0.8368, 0.5429], ["O", 0.9049, 0.9779, 0.4871], ["O", 0.8101, 0.2603, 0.9025], ["Si", 0.2157, 0.0967, 0.5238], ["Si", 0.2075, 0.1499, 0.7491], ["O", 0.7628, 0.9113, 0.6707], ["O", 0.0556, 0.5775, 0.9739], ["O", 0.2873, 0.6358, 0.8128], ["O", 0.3457, 0.6221, 0.6759], ["Al", 0.5916, 0.1807, 0.6956], ["O", 0.1424, 0.125, 0.9825], ["O", 0.5176, 0.1589, 0.7414], ["O", 0.5328, 0.152, 0.8189], ["O", 0.6838, 0.0939, 0.9156], ["O", 0.9089, 0.0973, 0.9491], ["O", 0.3648, 0.3393, 0.462], ["O", 0.7398, 0.1086, 0.5344], ["O", 0.6693, 0.682, 0.8304], ["O", 0.4176, 0.8291, 0.4653], ["O", 0.3342, 0.1918, 0.8426], ["Si", 0.3918, 0.2557, 0.4976], ["O", 0.904, 0.4772, 0.5263], ["Al", 0.6238, 0.7538, 0.9335], ["O", 0.7055, 0.1558, 0.7759], ["O", 0.1511, 0.6704, 0.7017], ["O", 0.3994, 0.1879, 0.6044], ["Al", 0.7098, 0.9491, 0.9026], ["O", 0.275, 0.8239, 0.6648], ["O", 0.3325, 0.7578, 0.7338], ["O", 0.4913, 0.1938, 0.9126], ["Al", 0.4251, 0.0423, 0.7418], ["O", 0.0598, 0.2143, 0.9098], ["O", 0.069, 0.5617, 0.4761], ["O", 0.2527, 0.9732, 0.5255], ["O", 0.8985, 0.1659, 0.7651], ["O", 0.8352, 0.695, 0.8839], ["Al", 0.7018, 0.7315, 0.5395], ["Si", 0.6091, 0.6061, 0.4896], ["O", 0.3721, 0.303, 0.5394], ["O", 0.5756, 0.0913, 0.9806], ["O", 0.8608, 0.8368, 0.4405], ["Si", 0.6731, 0.2924, 0.5913], ["Al", 0.2638, 0.9038, 0.6245], ["O", 0.9514, 0.3317, 0.9663], ["O", 0.6206, 0.3177, 0.6941], ["O", 0.26, 0.3574, 0.6009], ["O", 0.0793, 0.701, 0.6283], ["O", 0.6947, 0.5832, 0.5262], ["O", 0.6874, 0.0747, 0.7069], ["O", 0.6542, 0.5324, 0.7449], ["Al", 0.7887, 0.0707, 0.7425], ["O", 0.76, 0.684, 0.7056], ["O", 0.1096, 0.1921, 0.7222]]}, "definitions": "The barrier for holes is the channel's valence edge less the insulator's, and that for electrons is the insulator's conduction edge less the channel's. By our own rule, the glass's valence edge passes over one filled level for every 20 anions, which in oxides usually puts it 0.2 to 0.7 eV under the highest, and with nitrogen can put it further. Its conduction edge passes over up to as many empty levels that are spread over fewer than ten atoms.", "run_times": ["r²SCAN and HSE06 on the channel's crystal in our DFT code (8 atoms): 52 s on 16 vCPUs (AMD EPYC).", "melt, quench and vibrations of the glass with PET-MAD, 6 runs (116 atoms): 2,317 to 2,415 s each on 4 vCPUs (AMD EPYC).", "r²SCAN relaxation of the glass in our DFT code, 6 runs (116 atoms): 118 to 211 s each on 16 vCPUs (AMD EPYC, Intel Xeon).", "levels of the glass in our DFT code, once with HSE06 and twice with dielectric-dependent PBE0, 6 runs (116 atoms): 167 to 314 s each on 16 vCPUs (AMD EPYC, Intel Xeon).", "melt and quench of the insulator on the channel with PET-MAD, 10 runs (281 atoms): 688 to 1,924 s each on 16 vCPUs (AMD EPYC, Intel Xeon).", "r²SCAN relaxation of the stack in our DFT code, 10 runs (281 atoms): 250 to 526 s each on 16 vCPUs (AMD EPYC, Intel Xeon)."]}